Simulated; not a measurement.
{"material": "Sn(100) on ScB₂(10−11) (aluminium diboride structure)", "family": "metal films on borides", "design": {"metal": "Sn(100)", "substrate": "ScB2(10-11)"}, "interface": "Sn(100) on ScB₂(10−11) (aluminium diboride structure)", "metal_structure": "β-tin", "model": "A clean film on a clean face, at 0 K. It is strained to a common cell with at least six of its atoms to a layer, and never to a smaller one or a multiple of that, even where the two lattices match, so it usually meets the face at many different sites. The work of adhesion is the work to part them, or twice the metal's surface energy if that is less. The contact angle follows from it by the Young–Dupré equation.", "method": "r²SCAN+rVV10 with PAW at 450 eV, in the DFT code. The learned potential PET-MAD searched for the face's reconstruction and the film's placing, and DFT relaxed the lowest that it found, with the ceramic's lower half held and the film's outer layers rigid. There is no dipole correction. Each material's crystal and surface energy, and an insulator's band edges, were calculated once beforehand, and aren't among this design's timed runs.", "check_against_measurements": {"summary": "The work of adhesion was compared with published wetting, mostly read at second hand (Samsonov 1973, Passerone 2006 and 2007, and others). Nearly all is of liquid drops, whose works were divided by 0.78, the median ratio of the liquids' measured tensions to the calculated surface energies. On 18 pairs, changes were 1.21 J/m² off, against 1.36 for predicting none. All 18 were calculated to wet fully, though 13 were measured at over 90°, perhaps on oxidised faces. Each value is then twice the metal's surface energy, whatever the substrate. With one disputed pair, Cu on TiB₂, the method is no better than predicting no change. The height is unchecked. Those pairs are all on TiB₂, ZrB₂ and HfB₂, so the other borides are unchecked, as are films of Sb, Bi and compounds.", "properties": {"work of adhesion": {"bar": "missed, with an error in a change of 1.21 J/m² where at most 0.45 was allowed, and 55% of signs right where 80% were needed", "least_change_taken_as_resolved": "1.3 J/m²"}}}, "caution": "Some of these results are doubtful; see the notes after them.", "work_of_adhesion_J_per_m2": 1.19, "work_to_part_J_per_m2": 1.9, "work_to_part_before_sides_relax_J_per_m2": 2.08, "work_to_part_by_PET_MAD_J_per_m2": 1.73, "given_back_as_sides_relax_J_per_m2": {"film": 0.09, "ceramic": 0.09}, "contact_angle_degrees": 0, "metal_surface_energy_J_per_m2": 0.59, "ceramic_surface_energy_mean_of_both_faces_J_per_m2": 2.68, "first_layer_above_highest_ceramic_atom_angstrom": 2.41, "first_layer_to_nearest_ceramic_atom": {"Sn–B": {"least_angstrom": 2.31, "mean_angstrom": 2.72, "film_atoms": 6, "film_atoms_near_the_least": 4, "near_means_within_angstrom": 0.35}, "Sn–Sc": {"least_angstrom": 3.0, "mean_angstrom": 3.14, "film_atoms": 6, "film_atoms_near_the_least": 4, "near_means_within_angstrom": 0.35}}, "in_the_top_angstrom_of_a_cell_of_the_bare_face": "2 B and 1 Sc", "area_angstrom2": 55.8, "film_principal_strains": [0.0483, -0.041], "angle_as_laid_between_film_shortest_in_plane_bond_and_face_shortest_repeat_degrees": 0.0, "k_mesh": [4, 3, 1], "crystals": ["ScB₂ is indexed in P6/mmm, with a = 3.139 Å, c = 3.518 Å, as DFT relaxed it. It started from the Crystallography Open Database's entry 1510831, which PET-MAD relaxed first."], "structure_relaxed_by_PET_MAD": {"cell_angstrom": [[-5.76, 2.96, 0.0], [-1.579, -8.881, 0.0], [0.0, 0.0, 29.196]], "elements": ["B", "B", "B", "B", "Sc", "Sc", "Sc", "Sc", "B", "B", "B", "B", "B", "B", "B", "B", "Sc", "Sc", "Sc", "Sc", "B", "B", "B", "B", "B", "B", "B", "B", "Sc", "Sc", "Sc", "Sc", "B", "B", "B", "B", "B", "B", "B", "B", "Sc", "Sc", "Sc", "Sc", "B", "B", "B", "B", "Sn", "Sn", "Sn", "Sn", "Sn", "Sn", "Sn", "Sn", "Sn", "Sn", "Sn", "Sn", "Sn", "Sn", "Sn", "Sn", "Sn", "Sn", "Sn", "Sn", "Sn", "Sn", "Sn", "Sn"], "positions_angstrom": [[-6.616, -5.664, 5.5], [-1.901, -5.664, 5.5], [-3.991, 0.257, 5.5], [-2.946, -2.703, 5.5], [-4.206, -4.813, 5.573], [-5.251, -1.853, 5.573], [-3.161, -7.773, 5.573], [-0.536, -1.853, 5.573], [-6.594, -3.991, 5.987], [-1.879, -3.991, 5.987], [-3.969, 1.929, 5.987], [-2.924, -1.031, 5.987], [-5.478, -3.598, 7.416], [-0.763, -3.598, 7.416], [-4.433, -6.558, 7.416], [-1.808, -0.637, 7.416], [-6.825, -5.739, 7.844], [-2.11, -5.739, 7.844], [-4.2, 0.182, 7.844], [-3.155, -2.778, 7.844], [-4.471, -4.908, 8.146], [-5.516, -1.948, 8.146], [-3.426, -7.868, 8.146], [-0.801, -1.948, 8.146], [-3.442, -4.542, 9.626], [-4.485, -1.587, 9.614], [-2.398, -7.502, 9.618], [-5.53, 1.374, 9.608], [-5.799, -3.706, 9.937], [-1.08, -3.706, 9.931], [-4.747, -6.675, 9.936], [-2.12, -0.755, 9.93], [-7.131, -5.843, 10.311], [-2.416, -5.834, 10.337], [-4.496, 0.067, 10.316], [-3.454, -2.887, 10.341], [-6.08, -5.476, 11.699], [-1.361, -5.457, 11.758], [-3.438, 0.429, 11.734], [-2.393, -2.511, 11.788], [-3.756, -4.617, 12.231], [-4.776, -1.677, 12.157], [-2.679, -7.561, 12.215], [-5.791, 1.297, 12.16], [-6.108, -3.825, 12.306], [-1.365, -3.805, 12.352], [-5.062, -6.788, 12.3], [-2.419, -0.849, 12.345], [-5.962, -0.348, 14.69], [-2.497, -5.21, 14.957], [-3.444, 1.868, 14.601], [-3.525, -2.287, 14.855], [-6.056, -4.179, 14.614], [-8.614, -6.302, 14.69], [-1.159, -0.231, 17.736], [-3.615, -2.235, 17.828], [-6.05, -4.194, 17.793], [-5.921, -0.195, 17.762], [-2.629, -5.136, 17.872], [-5.08, -7.132, 17.747], [-6.518, -0.742, 20.762], [-3.205, -5.676, 20.762], [-4.072, 1.231, 20.762], [-3.027, -1.729, 20.762], [-5.473, -3.703, 20.762], [-7.92, -5.676, 20.762], [-1.192, -0.249, 23.696], [-3.638, -2.223, 23.696], [-6.085, -4.196, 23.696], [-5.907, -0.249, 23.696], [-2.593, -5.183, 23.696], [-5.04, -7.156, 23.696]]}, "structure_relaxed_by_DFT": {"cell_angstrom": [[-5.76, 2.96, 0.0], [-1.579, -8.881, 0.0], [0.0, 0.0, 29.196]], "elements": ["B", "B", "B", "B", "Sc", "Sc", "Sc", "Sc", "B", "B", "B", "B", "B", "B", "B", "B", "Sc", "Sc", "Sc", "Sc", "B", "B", "B", "B", "B", "B", "B", "B", "Sc", "Sc", "Sc", "Sc", "B", "B", "B", "B", "B", "B", "B", "B", "Sc", "Sc", "Sc", "Sc", "B", "B", "B", "B", "Sn", "Sn", "Sn", "Sn", "Sn", "Sn", "Sn", "Sn", "Sn", "Sn", "Sn", "Sn", "Sn", "Sn", "Sn", "Sn", "Sn", "Sn", "Sn", "Sn", "Sn", "Sn", "Sn", "Sn"], "positions_angstrom": [[-6.616, -5.664, 5.5], [-1.901, -5.664, 5.5], [-3.991, 0.257, 5.5], [-2.946, -2.703, 5.5], [-4.206, -4.813, 5.573], [-5.251, -1.853, 5.573], [-3.161, -7.773, 5.573], [-0.536, -1.853, 5.573], [-6.594, -3.991, 5.987], [-1.879, -3.991, 5.987], [-3.969, 1.929, 5.987], [-2.924, -1.031, 5.987], [-5.478, -3.598, 7.416], [-0.763, -3.598, 7.416], [-4.433, -6.558, 7.416], [-1.808, -0.637, 7.416], [-6.825, -5.739, 7.844], [-2.11, -5.739, 7.844], [-4.2, 0.182, 7.844], [-3.155, -2.778, 7.844], [-4.471, -4.908, 8.146], [-5.516, -1.948, 8.146], [-3.426, -7.868, 8.146], [-0.801, -1.948, 8.146], [-3.432, -4.54, 9.616], [-4.474, -1.584, 9.604], [-2.388, -7.499, 9.607], [-5.522, 1.378, 9.596], [-5.784, -3.703, 9.925], [-1.065, -3.704, 9.912], [-4.734, -6.673, 9.921], [-2.106, -0.753, 9.908], [-7.127, -5.841, 10.306], [-2.41, -5.83, 10.333], [-4.492, 0.065, 10.312], [-3.444, -2.885, 10.333], [-6.063, -5.472, 11.671], [-1.339, -5.452, 11.728], [-3.418, 0.436, 11.702], [-2.369, -2.505, 11.752], [-3.747, -4.621, 12.224], [-4.762, -1.681, 12.16], [-2.667, -7.565, 12.198], [-5.774, 1.296, 12.137], [-6.09, -3.824, 12.286], [-1.347, -3.804, 12.321], [-5.047, -6.782, 12.27], [-2.4, -0.846, 12.305], [-5.97, -0.305, 14.669], [-2.488, -5.112, 14.964], [-3.386, 1.95, 14.579], [-3.605, -2.193, 14.941], [-6.108, -4.151, 14.605], [-8.637, -6.31, 14.655], [-1.176, -0.227, 17.677], [-3.658, -2.284, 17.827], [-6.114, -4.262, 17.737], [-5.878, -0.151, 17.701], [-2.63, -5.132, 17.844], [-5.037, -7.161, 17.671], [-6.522, -0.74, 20.717], [-3.208, -5.674, 20.717], [-4.075, 1.234, 20.717], [-3.03, -1.727, 20.717], [-5.476, -3.7, 20.717], [-7.923, -5.674, 20.717], [-1.195, -0.246, 23.651], [-3.642, -2.22, 23.651], [-6.088, -4.194, 23.651], [-5.91, -0.246, 23.651], [-2.596, -5.18, 23.651], [-5.043, -7.154, 23.651]]}, "work_of_adhesion_is_capped": "The calculated work to part is larger than the metal's own work of cohesion, so the work of adhesion is the latter. The work to part is the interface's, and a margin of under about 0.1 J/m² doesn't settle which would break first.", "notes_on_the_results": {"warnings": ["The first layer's atoms have moved sideways against one another by 0.9 Å in rms, so that layer has turned or rearranged under the rest of the film, and the results are for that structure. In PET-MAD this placing takes 1.73 J/m² to part, against a median of 1.73 for all 16."]}, "run_times": ["search of a film's placings with PET-MAD (72 atoms): 52 s on 16 vCPUs (Intel Xeon).", "r²SCAN+rVV10 relaxation of a slab, 5 runs (24 to 72 atoms): 48 to 133 s each on 16 vCPUs (AMD EPYC, Intel Xeon)."]}